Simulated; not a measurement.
{"formula": "Ba3ScTi2O8", "space_group": "P-3m1", "property": "orbital make-up of the electronic states", "method": {"name": "r²SCAN+U (U = 1.4 eV on Ti), with Löwdin's projections of the states", "program": "our DFT code", "known_error": "In our tests on eleven compounds of Cr to Ni, VASP's U, which acts on other orbitals than our DFT code's, gave the d states 1 to 9 points more of the valence edge, in one made the lowest empty state another band's, and moved the d states' centre up by up to 0.4 eV and the anion's p down by up to 0.6 in the five where those were compared, while another choice of orbitals often changes a share by 10 to 60% of itself."}, "notes": ["Our DFT code projects the states on free atoms' orbitals, made orthogonal by Löwdin's method, and our own script averages over energy, so counts and shares are approximate.", "A shell's centre is the mean energy of the middle 80% of its filled states, over all its element's atoms, and its marks are the means around their 10% and 90% points. Its count includes its share of the bonds, so a formally empty shell has one too.", "What a shell has below the lowest energy that is counted, as in the 2s bands of N, O and F, is left out, so its count can be short.", "Energies are from the Fermi level, and states are counted down to −12 eV, or −17 for Ba 5p. A shell may have gaps between its marks, so its centre is a mean and needn't be a level. Weight in a distant band can pull a mark far out, and the centre too.", "The U lowers the filled states of the shell that it acts on and raises the empty ones, so these figures depend on its size.", "Densities of states are of both spins, and are converged to about 5%, except beside narrow peaks and in dips. Those at the Fermi level are averaged over about 0.1 eV, so beside a steep edge they take in its tail.", "The rest of the states lies in shells that aren't named, such as most elements' outer s, or in no orbital, as between the atoms. Most metals' empty p shells aren't projected on, so their neighbours' counts and shares take in part of that weight.", "The empty d shell of Ba is projected on for the shares, and not for the counts.", "The d shells of Ba and Sc are wide enough to take in part of the neighbours' states, so their weight in the filled states and at the Fermi level can be too high.", "These states are calculated without spin–orbit coupling, which would split Ba 5p.", "The remaining notes are on the crystal's structure and ground state.", "r²SCAN+U can choose the wrong magnetic order, or give one to a crystal that really has none."], "caution": "The crystal's structure or ground state is in some doubt; see the notes after the results.", "structure": {"cell": {"a": 5.851, "c": 7.506}, "sites": [["Ba", "1a", 0, 0, 0], ["Ba", "2d", "1/3", "2/3", 0.3484], ["Sc", "1b", 0, 0, 0.5], ["Ti", "2d", "1/3", "2/3", 0.7819], ["O", "2d", "1/3", "2/3", 0.0197], ["O", "6i", 0.1665, 0.8335, 0.6756]], "relaxed_in": "r²SCAN+U (U = 1.4 eV on Ti)", "starting_structure": "a calculated one from the Alexandria database"}, "values": {"filled_shells": {"Ba 5p": {"electrons_per_atom": 5.9, "centre_eV": -15.03, "lower_mark_eV": -15.6, "upper_mark_eV": -14.1}, "Sc 3d": {"electrons_per_atom": 1.3, "centre_eV": -5.81, "lower_mark_eV": -7.1, "upper_mark_eV": -0.1}, "Ti 3d": {"electrons_per_atom": 2.2, "centre_eV": -6.13, "lower_mark_eV": -7.2, "upper_mark_eV": -1.5}, "O 2p": {"electrons_per_atom": 5.0, "centre_eV": -6.05, "lower_mark_eV": -7.1, "upper_mark_eV": -5.0}}, "states_at_the_fermi_level_per_eV_per_atom": 0.23, "mean_states_per_eV_per_atom_in_ranges_from_the_fermi_level": {"−1.5 to 0 eV": 0.047, "−0.3 to 0 eV": 0.21, "0 to 0.3 eV": 0.27, "0 to 1.5 eV": 0.67}, "shares_at_the_fermi_level_percent": {"Ti 3d": 59, "Sc 3d": 23, "O 2p": 7, "Ba 5d": 7, "the rest": 4}, "states_at_the_fermi_level_per_eV_per_atom_of_its_element": {"Ba 5d": 0.076, "Sc 3d": 0.75, "Ti 3d": 0.96, "O 2p": 0.031}}, "ground_state": {"method": "r²SCAN+U", "program": "our DFT code", "energy_above_hull_meV_per_atom": 95, "magnetic_order": "ferromagnetic", "kind_of_order_is_decided_in_this_method": false}, "notes_on_the_results": {"notes": ["Within 1.5 eV of the Fermi level the density of states, per eV and atom and averaged over about 0.1 eV, is highest (1.19) at +1.25 eV. Unaveraged, it is under 0.002, as in a gap or a very light band, from about −4.72 to −0.47 eV.", "The remaining notes are on the crystal's structure and ground state.", "The lowest calculated mixture of competing phases rests on the fitted energy of Ti, with which that metal's compounds are usually off by 0.1 eV for each of its atoms, and seldom by over 0.3. Alloys and other metal-rich compounds of Ti are left out in r²SCAN+U, and one of them might lower the mixture.", "The magnetic order is undecided, since the lowest states are too close to rank with confidence.", "The Sc and Ti ions lie on a symmetry axis and, by a rough count from the net moment, may have their d level partly filled, and no run started from a Jahn–Teller distortion that alternates from ion to ion. So r²SCAN+U could have missed a gap that needs such a distortion, or an order of the orbitals or charges.", "The electrons with a U may settle in several states, and this is the lowest that a search found in this cell.", "The ground state's Fermi level lies about 0.5 eV above a gap of about 4.2 eV, with 1 electron between them for every 14 atoms.", "The crystal comes out as a metal with its U, which suits insulators: a U favours moments, and an order of charges or orbitals that would open a gap can be missed."]}, "run_times": {"this_property": ["Our DFT code, r²SCAN+U single point with density of states, 2 runs (14 atoms, 245 k-points, 1,521-point k-mesh for the density of states, spin-polarised): 49 to 51 s each on 16 vCPUs (AMD EPYC).", "Of these, the runs added for the analysis of the shells (methods run: r²SCAN+U) used 13 vCPU-minutes.", "Of these, the runs added for the analysis of the Fermi level (methods run: r²SCAN+U) used 14 vCPU-minutes.", "A calculation may also rest on runs that weren't added for it."]}}